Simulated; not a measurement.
{"formula": "Zr6IrP2", "space_group": "P-62m", "property": "Mössbauer parameters", "of": {"nucleus": "193Ir"}, "method": {"name": "r²SCAN", "program": "our DFT code", "known_error": "These runs use's own PAW data, which differ from the ground state's."}, "notes": ["Spin–orbit coupling is left out, which can move the gradients at and beside Ir. In our tests it moved some heavy elements' by next to nothing, and Bi's in Bi₂Se₃ by over half."], "values": {"sites": {"Ir": {"isomer_shift_mm_per_s": 2.9, "quadrupole_splitting_mm_per_s": 5.87, "Vzz_1e21_V_per_m2": 38.0, "asymmetry": 0, "Vzz_axis": "along c"}}}, "structure": {"cell": {"a": 7.428, "c": 3.629}, "sites": [["Zr", "3f", 0.4171, 0, 0], ["Zr", "3g", 0.7395, 0, 0.5], ["Ir", "1a", 0, 0, 0], ["P", "2d", "1/3", "2/3", 0.5]], "relaxed_in": "r²SCAN", "starting_structure": "a calculated one from the Open Quantum Materials Database"}, "ground_state": {"method": "r²SCAN", "program": "our DFT code", "energy_above_hull_meV_per_atom": 67, "magnetic_order": "none"}, "repeats": [{"of": "a Mössbauer calculation", "report": ["Mössbauer parameters of ¹⁹³Ir, by VASP in r²SCAN, for the crystal at rest and without moments. Every atom is held where it was in our DFT code's calculation of the quadrupole splitting.", "Ir: quadrupole splitting +6.16 mm/s, from Vzz = +39.9 along c and η = 0.", "Vzz is in 10²¹ V/m², and the splitting is for Q = +751 mb.", "Spin–orbit coupling is left out, which can move the gradients at and beside Ir.", "By ABINIT in r²SCAN, with every atom held where it was in our DFT code's calculation, the isomer shift of ¹⁹³Ir is +2.78 mm/s at Ir. ABINIT freezes the core electrons, so it has a straight-line calibration of its own, which misses 7 measured sites by 0.18 mm/s on average.", "ABINIT's shift is for our DFT code's structure, and comes from a line of its own, fitted to nearly the same measured crystals. The number of sites follows from the structure, which the repeat holds, so it isn't checked.", "In our repeats of about 150 crystals, VASP's gradients of over 10²¹ V/m² at Os to Hg differed in size from those of our DFT code by a median 19%, and were the larger four times in five."]}], "notes_on_the_results": {"notes": ["The parameters are for atoms at rest. Velocities are for the γ ray of 73 keV. The splitting has the sign of eQVzz, for the ground level's tabulated quadrupole moment Q of +751 mb (Stone, IAEA, INDC(NDS)-0833, 2021).", "By Löwdin's projections in our DFT code, Ir's d orbitals hold 7.89 electrons, and dxy + dx²−y² − (dxz + dyz)/2 − dz² is +0.04, with z along the axis of Vzz. These counts move charge from anions to cations, so they compare only between sites with like neighbours, and to about 0.03 electron. A positive imbalance makes Vzz more positive, but uneven p orbitals, which aren't counted, often outweigh it.", "The isomer shift is against Ir metal, from the density at the nucleus by a straight line that is fitted to the measured shifts of 7 sites. So few sites make the known error itself unsure, and five of them are complex ions, which we calculated in salts of our own choice."]}, "run_times": {"this_property": ["Our DFT code, r²SCAN single point with electric field gradients (9 atoms, 2,783 k-points): 41 s on 4 vCPUs (Intel Xeon).", "Our DFT code, r²SCAN single point with electric field gradients on a coarser k-mesh as a check (9 atoms, 1,458 k-points): 81 s on 4 vCPUs (Intel Xeon).", "Our DFT code, r²SCAN single point (9 atoms, 686 k-points): 21 s on 4 vCPUs (AMD EPYC).", "Together these used 9.5 vCPU-minutes."]}}